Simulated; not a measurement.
{"material": "amorphous Ge₁₃Se₅₀Te₃₇", "nominal_atomic_percent": {"Ge": 13.0, "Se": 50.0, "Te": 37.0}, "how_its_cells_were_made": "A learned potential (a NEP) cooled 6 melts of about 100 atoms (starting temperature 1200 K) at 0.7 K/ps, under 0.3 GPa, and another, PET-MAD, annealed them. VASP, in r²SCAN+rVV10 without spin, then relaxed each glass's atoms and volume at 0 K. The melts were cooled under a load, which was chosen to bring six trial glasses near their measured densities. So fast a quench leaves more disorder than a real glass has, and the composition may really crystallise or unmix.", "cells": 6, "density": {"method": "The volume that VASP's r²SCAN+rVV10 gave after the learned potential's quench.", "known_error": "It was about 4% under the measured density in 32 chalcogenide glasses and films.", "g_per_cm3": 4.88}, "thermal_conductivity": {"method": "Calculated by the harmonic theory of Allen and Feldman, in r²SCAN+rVV10 without spin, by our plane-wave PAW DFT code. That relaxed each cell's atoms again at its volume, to 0.003 eV/Å, and found its force constants by perturbation theory, at 300 eV and Γ. They were interpolated to 4×4×4 wavevectors, with the long-ranged forces of the Born charges. Those forces are left out in cells 2 and 4, and the levels there are smeared by 0.05 eV. A mode's diffusivity sums its couplings to the others by the heat flux, and we gave that sum's delta function a Gaussian's standard deviation of 0.3 to 0.32 meV, which is four spacings of the lower half of the modes. The modes have Bose–Einstein statistics, and the structure is frozen at every temperature. Anharmonicity, the long free paths of sound waves, any electrons' heat and a film's interfaces are left out.", "known_error": "It usually reads low, and it failed its check on changes. For about 35 chalcogenide glasses and films at room temperature, it gave a median of about 0.75 of the measured value, and 0.6 to 1.15 for eight in ten. Most bulk selenides read about 0.7, as did Ge₂Sb₂Te₅, the best-measured film, while one laboratory's films and two Te-rich glasses mostly read high. It followed the changes among bulk Ge–Ga–Se glasses, but among like tellurides it did worse than assuming none. Other temperatures are unchecked, and many such glasses soften or crystallise below 600 K.", "numerical_tests": "In tests on about ten chalcogenide cells, another k-point moved the value at 300 K by up to 4%, and the recommended 500 eV by about 1% at most. Leaving out the Born charges' forces lowered it by 2 to 6%. VASP's force constants, with our own sum, gave 7% more in one cell. Twice the atoms moved GeSe₂'s by −1 ± 3%.", "cautions": ["Some of these results are doubtful; see the notes after them."], "at_300_k_w_per_m_k": 0.13, "its_standard_error_over_the_cells": 0.003, "by_cell_at_300_k_w_per_m_k": {"1": 0.125, "2": 0.139, "3": 0.13, "4": 0.128, "5": 0.119, "6": 0.137}, "thermal_diffusivity_at_300_k_mm2_per_s": 0.107, "by_temperature_w_per_m_k": {"100 K": 0.122, "150 K": 0.126, "200 K": 0.128, "250 K": 0.129, "300 K": 0.13, "400 K": 0.13, "500 K": 0.13, "600 K": 0.131}, "notes_on_the_results": {"cautions": ["In cells 2, 4 and 6, some interpolated modes away from Γ are imaginary, and are left out.", "Cell 1: It had an imaginary mode of 0.9 cm⁻¹ at Γ, and was pushed along that and relaxed again.", "Cell 2: Its response to a field was very uneven, or off by over 10% by the program's estimate, so it was run again without the field."]}}, "minimum_thermal_conductivity": {"method": "Cahill and Pohl's formula, for comparison, with the speeds of sound from Voigt's averages of VASP's r²SCAN+rVV10 elastic constants. For those a learned potential proposed how the ions follow a strain.", "known_error": "It reads high. For about 35 chalcogenides, the value at 300 K was a median 1.3 times the measured one, and 1.1 to 2.1 for eight in ten. Such cells' Young's moduli average about 14% under the measured ones, so the speeds are probably a little low.", "longitudinal_and_transverse_speeds_km_per_s": [2.11, 1.12], "at_300_k_w_per_m_k": 0.23, "at_high_temperature_w_per_m_k": 0.24}, "thermodynamics": {"method": "Our harmonic sums over the same r²SCAN+rVV10 modes of our DFT code, at constant volume.", "known_error": "They weren't checked against measurements. They leave out anharmonicity, expansion, the glass transition and the configurational entropy.", "heat_capacity_j_per_g_k": {"100 K": 0.195, "150 K": 0.224, "200 K": 0.238, "250 K": 0.245, "300 K": 0.249, "400 K": 0.253, "500 K": 0.256, "600 K": 0.257}, "vibrational_entropy_at_300_k_j_per_k_and_mole_of_atoms": 45.4, "zero_point_energy_mev_per_atom": 22.8}, "vibrations": {"method": "Our sums over the same harmonic r²SCAN+rVV10 modes and Allen–Feldman diffusivities of our DFT code, with the cells pooled. A participation ratio is 1 where all atoms share a mode's energy equally.", "known_error": "They weren't checked against measurements. In four cells of various glasses, VASP's wavenumbers agreed within about 5 cm⁻¹ (root mean square). So small a cell describes the lowest band poorly, and overstates a localised mode's participation ratio.", "columns": ["per cent of the modes", "their mean diffusivity in mm²/s", "per cent of the conductivity at 300 K", "their mean participation ratio at Γ", "per cent of the infrared intensity at Γ, by the Born charges of cells 1, 3, 5 and 6"], "by_wavenumber_per_cm": {"0 to 20": [3.6, 0.42, 14.9, 0.38, 0.6], "20 to 40": [11.5, 0.253, 28.4, 0.45, 2.7], "40 to 60": [12.9, 0.182, 22.8, 0.45, 5.0], "60 to 80": [12.8, 0.124, 15.3, 0.41, 7.0], "80 to 100": [11.3, 0.092, 10.0, 0.38, 7.6], "100 to 120": [7.6, 0.05, 3.6, 0.27, 6.7], "120 to 140": [4.3, 0.026, 1.0, 0.16, 6.0], "140 to 160": [3.5, 0.02, 0.7, 0.08, 6.0], "160 to 180": [4.8, 0.015, 0.7, 0.09, 7.2], "180 to 200": [5.6, 0.013, 0.7, 0.1, 5.9], "200 to 220": [5.8, 0.012, 0.6, 0.08, 5.5], "220 to 240": [3.8, 0.005, 0.2, 0.05, 4.6], "240 to 260": [3.8, 0.012, 0.4, 0.08, 14.0], "260 to 280": [4.0, 0.011, 0.4, 0.08, 11.6], "280 to 300": [3.1, 0.01, 0.3, 0.07, 7.5], "300 to 320": [1.5, 0.005, 0.1, 0.06, 2.1], "320 to 340": [0.1, 0.0, 0.0, 0.04, 0.0]}}, "dielectric_response": {"method": "Perturbation theory in r²SCAN+rVV10 by our DFT code, on one shifted k-point, with the ions' part from the harmonic modes at Γ. One soft mode can dominate that part in a cell, so these are medians over cells 1, 3, 5 and 6.", "known_error": "These weren't checked against measurements, and defect levels in a quenched cell's gap can inflate them. In 99 chalcogenide cells the electronic constant was a median 6% above that of a method in VASP, and the static one 9%. In cells 1, 3, 5 and 6, the program warned that the k-points may be too few for this response.", "electronic_dielectric_constant": 11.4, "static_dielectric_constant": 20.8, "mean_born_charges_e": {"Ge": 2.54, "Se": -1.06, "Te": 0.55}}, "run_times": ["r²SCAN+rVV10 relaxation, perturbation theory with a field and Allen–Feldman sums in our DFT code, 5 runs (100 atoms): 2,693 to 5,345 s each on 16 vCPUs (AMD EPYC).", "r²SCAN+rVV10 relaxation, perturbation theory and Allen–Feldman sums in our DFT code, 2 runs (100 atoms): 2,560 to 2,725 s each on 16 vCPUs (AMD EPYC)."]}